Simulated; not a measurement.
{"formula": "C5H9N2O8Tb", "space_group": "C222_1", "property": "Pockels effect", "method": {"name": "r²SCAN perturbation theory for χ⁽²⁾, the Raman tensors and the Born charges, and r²SCAN+rVV10 finite displacements for the vibrations at Γ, in a clamped cell at 0 K and at low optical frequency", "program": "Our DFT code, with our own scripts for combining those by Veithen, Gonze and Ghosez's formula", "known_error": "The error of these figures isn't known, since our tests against measurement counted no such run."}, "notes": ["The groups that contain hydrogen are held in one orientation here. In a real crystal such groups often turn or are disordered, which can average their share of the effect away.", "The remaining notes are on the crystal's structure and ground state.", "Tb is calculated as trivalent, with its 4f electrons held in the core, so their moment and levels are left out. Its PAW file is pslibrary's, regenerated with an added f projector that was set by agreement with VASP.", "Tb's filled 4f level can really lie above the anions' bands, and narrow the gap greatly.", "The gap in r²SCAN+rVV10 is usually too narrow, unless a real 4f level lies inside it."], "structure": {"cell": {"a": 6.628, "b": 18.475, "c": 8.387}, "sites": [["N", "8c", 0.1399, 0.0603, 0.3333], ["H", "4a", 0.2571, 0, 0], ["H", "4b", 0, 0.1521, 0.25], ["H", "4b", 0, 0.8137, 0.25], ["H", "8c", 0.1583, 0.0055, 0.3276], ["H", "8c", 0.1915, 0.2104, 0.0482], ["H", "8c", 0.2365, 0.091, 0.3996], ["Tb", "4b", 0, 0.3568, 0.25], ["C", "4a", 0.4237, 0, 0], ["C", "4b", 0, 0.0932, 0.25], ["C", "4b", 0, 0.8733, 0.25], ["C", "8c", 0.2282, 0.2567, 0.97], ["O", "8c", 0.0142, 0.4495, 0.0692], ["O", "8c", 0.1649, 0.095, 0.7742], ["O", "8c", 0.1751, 0.3185, 0.0158], ["O", "8c", 0.1796, 0.2557, 0.3423]], "relaxed_in": "r²SCAN+rVV10", "starting_structure": "a measured one from the Crystallography Open Database"}, "values": {"largest_r_pm_per_V": null, "largest_n3r_pm_per_V": null, "largest_n3r_over_the_permittivity_along_the_field_pm_per_V": null}, "ground_state": {"method": "r²SCAN+rVV10", "program": "our DFT code", "energy_above_hull_meV_per_atom": 127, "magnetic_order_without_4f_moments": "none"}, "notes_on_the_results": {"notes": ["This run failed a check, so its figures are only in these notes, as calculated, and aren't given as values. The polar vibrations' springs are so weak, above all that of the one at 44 cm⁻¹, that an error of 0.06 eV/Å² in the force constants could change the result by more than a quarter. That vibration's kinetic energy is 40% O, 27% Tb, 15% C and 13% N.", "The electrons' response keeps r²SCAN's own gap, which is about 5.1 eV on its k-mesh, though a mesh can miss the band edges. The cell is clamped, as above its acoustic resonances, so the part that a piezoelectric strain adds is left out.", "r in pm/V, with its electrons' and its ions' parts in brackets, and x, y and z along a, b and c: r₆₃ = +2.58 (+0.18, +2.40), r₅₂ = +0.47 (+0.20, +0.27), r₄₁ = +0.10 (+0.19, −0.08), and symmetry gives the rest.", "The largest coefficient for any polarisation of the light and direction of the field is 2.58 pm/V, for light polarised at θ = 90° from z and φ = 45° from x, and a field along c. The clamped permittivity along that field is 5.55.", "Of that coefficient, taken as positive, the electrons give +0.18 pm/V and the ions +2.40. The ions' largest parts come from the vibrations at 98 cm⁻¹ (+0.68 pm/V, with its kinetic energy 57% on O and 18% on C), 79 cm⁻¹ (+0.55 pm/V, with 50% on N, 25% on C, 12% on H and 11% on O) and 123 cm⁻¹ (−0.52 pm/V, with 54% on N, 17% on C and 14% on H). With the force constants stiffer by an assumed error of 0.06 eV/Å², the largest r would be about 2.12 pm/V. With them as much softer, it could change far more.", "The electrons' refractive index n at low frequency is 1.574 for light polarised along a, 1.612 along b and 1.537 along c. A field E changes the refractive index n by −n³rE/2.", "The product n³r reaches 10.5 pm/V, for about the same light and field as r.", "The ratio of n³r to the clamped permittivity along the field reaches 1.88 pm/V, for about the same light and field as r."]}, "run_times": {"this_property": ["Our DFT code, r²SCAN DFPT Raman tensors and χ⁽²⁾ with their ground state (50 atoms, 6 k-points, 96-point k-mesh for the field's response in a reduced basis): 29 min on 16 vCPUs (Intel Xeon).", "Our DFT code, r²SCAN+rVV10 finite-difference Γ-point phonons with their ground state (50 atoms, 24 k-points): 2.2 h on 16 vCPUs (Intel Xeon).", "Our DFT code, r²SCAN DFPT permittivity and Born charges with their ground state (50 atoms, 24 k-points): 4.5 min on 16 vCPUs (Intel Xeon).", "Together these used 44 vCPU-hours."]}}